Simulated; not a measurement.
{"molecule": "HfCl2(OH)2", "what": "How dichlorodihydroxohafnium ionises, takes up an electron and breaks into ions, in the gas", "formula": "H2Cl2HfO2", "ligands": {"OH": "hydroxo"}, "about": "Each species is calculated as one molecule in vacuum, in its lowest form found. Molecules are chosen to fill series, and some have never been made.", "series": ["The ions of MCl2(OH)2, in the gas", "The ions of Hf(OH)2X2, in the gas", "The ions of HfCl2X2, in the gas", "The ions of HfClₙ(OH)2, in the gas", "The ions of HfCl₄₋ₙ(OH)ₙ, in the gas", "The ions of HfCl2(OH)ₙ, in the gas", "Ions by the loss of Cl from MCl2(OH)2, in the gas", "Ions by the loss of X from Hf(OH)2X2, in the gas", "Ions by the loss of Cl from HfCl2X2, in the gas", "Ions by the loss of Cl from HfCl₄₋ₙ(OH)ₙ, in the gas", "Ions by the loss of Cl from HfCl2(OH)ₙ, in the gas", "Ions by the loss of OH from MCl2(OH)2, in the gas", "Ions by the loss of OH from Hf(OH)2X2, in the gas", "Ions by the loss of X from HfCl2X2, in the gas", "Ions by the loss of OH from HfClₙ(OH)2, in the gas", "Ions by the loss of OH from HfCl₄₋ₙ(OH)ₙ, in the gas"], "method": {"program": "PySCF 2.15.1, with density fitting. Our own code converges most of its orbitals, by direct minimisation, moves the atoms, and does some of its sums in a faster order.", "structures": "Relaxed in ωB97X-D3(BJ) and def2-TZVP (def2-SVP on C and H past 12 atoms), with core potentials beyond Kr, and with diffuse s and p functions for an anion. Differences of its forces gave the harmonic vibrations. Hirshfeld's charges and spins rest on spherical, spin-restricted Hartree–Fock atoms in their ground configurations, with fractional fillings.", "search": "A neutral's shapes, conformers and spins were searched with the learned potential OrbMol-v2, and then with DFT. Each ion was relaxed in its likely spins, first in def2-SVP, from the neutral's structure, from forms that the potential proposed and, with up to 8 atoms, from stretched and bent ones. It's the lowest form that any start reached, even if its bonds changed. Other isomers weren't searched for, and may lie lower.", "energies": "Differences of single points on those structures, with all electrons and scalar relativity (X2C), in x2c-TZVPPall with diffuse s, p and d functions (on H, x2c-TZVPall with a diffuse s). Each electronic state is the lowest found in ωB97X-D3(BJ), and the other methods start from it. Open shells are unrestricted, and so is a singlet where that was found to lower it. The main method is ωB97M-V, whose VV10 term is added after convergence, and B2GP-PLYP is a double hybrid. Each species has the spin that is lowest in ωB97M-V, unless all three other functionals put another lower. PBE0, and r²SCAN more so, tend to spread a hole or an extra electron too widely, which makes such ions too stable. An anion counts only if it holds its electron, in ωB97M-V and at its own structure, since the energy of one that doesn't depends on the basis.", "CCSD(T)": "On BHandHLYP's determinant of the same state, in x2c-QZVPPall with diffuse s to f functions (on H, x2c-TZVPPall with diffuse s and p). The empty orbitals are cut to the natural ones with fillings over about 10⁻⁴, and MP2 adds the rest. The valence is correlated, with the outer core of groups 1 to 12 and the filled d shell of groups 13 and 14. It isn't extrapolated to a complete basis.", "shared_terms": "Every method's value includes the same spin–orbit shift, from two-component X2C with Boettger's screening, in a split-valence basis, with 30% exact and 70% non-collinear Slater exchange, whose spin part is scaled where a transition metal's spin would otherwise change. In tests that scaling itself lowered a state by up to 0.14 eV (2% of an ionisation energy), and which states had it isn't recorded. The shift can also miss much of a degenerate level's lowering, which matters most in small radicals of heavy metals. Adiabatic values and thresholds are for 0 K, with the same unscaled zero-point energies. Vertical ones have none. An affinity is positive where the anion lies below the neutral.", "neutrals_whose_search_was_refined_in_PBE0-D3(BJ)_in_dft": ["HfCl2(OH)2", "HfCl(OH)2", "HfCl2(OH)", "OH"]}, "checks_against_measurements": ["On 24 measured vertical ionisation energies of transition metals' compounds (d⁰ and d¹⁰ halides and oxides, metallocenes and two carbonyls), ωB97M-V is off by a mean of 0.22 eV (2.3%), which passes the limit of 5% that was set beforehand, as do its trends. It had no case like this one, so this counts as unchecked.", "On 23 measured adiabatic ionisation energies of transition metals' compounds (small oxides, carbonyls, Cp compounds and three monofluorides), ωB97M-V is off by a mean of 0.22 eV (2.9%), which passes the limit of 5% that was set beforehand, as do its trends. It had no case like this one, so this counts as unchecked.", "On 36 measured adiabatic electron affinities of transition metals' compounds (mostly oxides and carbonyls, with only two halides), ωB97M-V is off by a mean of 0.20 eV (9.8%), which passes the limit of 12% that was set beforehand, as do its trends. It had no case like this one, so this counts as unchecked.", "On 14 measured vertical detachment energies (two thirds of them of metal halides' closed-shell anions), ωB97M-V is off by a mean of 0.13 eV (2.7%), but that is too few to judge. It gave no value for 1 more. Its mean signed error is -2.0%, and its largest is 0.22 eV. Its differences between related molecules are 17% off, and 5 of the 5 that are clearly not zero have the right sign. The other methods' mean errors are PBE0-D3(BJ) 11.1% on 14, r²SCAN-D4 15.0% on 14, B2GP-PLYP-D3(BJ) 5.4% on 14, CCSD(T) 1.2% on 14.", "On 16 measured thresholds of dissociative ionisation (of halomethanes, three hydrides and three carbonyls), ωB97M-V is off by a mean of 0.25 eV (2.1%), which passes the limit of 3% that was set beforehand, as do its trends. It had no case like this one, so this counts as unchecked.", "Vertical affinities and the other thresholds have no check of their own."], "check_of_the_search": "120 of these molecules, of up to 25 atoms, were drawn at random and calculated again from other starts, with twice the search. Of 63 main-group ones, 59 kept their ionisation energies and adiabatic affinity within 0.05 eV (about 0.5% of an ionisation energy), and in 1 a value changed by over 0.2 eV or only one search found the ion. Of 57 with a transition metal, 54 kept their ionisation energies and adiabatic affinity within 0.05 eV (about 0.5% of an ionisation energy), and in none a value changed by over 0.2 eV or only one search found the ion.", "check_in_a_second_code": "Psi4 1.11 repeated ωB97M-V's single points for 56 small molecules drawn at random, from its own first guess and with no search for the electronic state. Of 99 adiabatic ionisation energies and affinities, 88 agree within 0.02 eV (about 0.2% of an ionisation energy, or 1% of an affinity), and 9 differ by over 0.1 eV. In 8 of those Psi4's total energies are the higher, as they would be if it stopped in a higher state. The median difference is 0.3 meV. ", "ionisation": {"vertical_ionisation_energy": {"eV": {"ωB97M-V": 11.37, "PBE0-D3(BJ)": 10.94, "r²SCAN-D4": 10.64, "B2GP-PLYP-D3(BJ)": 11.26, "CCSD(T)": 11.45}, "agreement": "They agree on its sign, and span 0.81 eV (7% of ωB97M-V's).", "of_which_eV": {"spin–orbit": -0.02}}, "adiabatic_ionisation_energy": {"eV": {"ωB97M-V": 10.68, "PBE0-D3(BJ)": 10.5, "r²SCAN-D4": 10.48, "B2GP-PLYP-D3(BJ)": 10.68, "CCSD(T)": 10.8}, "agreement": "They agree on its sign, and span 0.32 eV (3% of ωB97M-V's).", "of_which_eV": {"zero-point": 0.03, "spin–orbit": 0.01}}, "the_ion's_relaxation_from_the_neutral's_structure_in_ωB97M-V_eV": -0.74, "the_orbital_that_is_emptied_in_ωB97M-V": {"percent_on": {"Cl 3p": 93, "O 2p": 6}, "rms_radius_Å": 2.2, "without_that_electron_it_is_a": "doublet"}}, "attachment": {"adiabatic_electron_affinity": {"eV": {"ωB97M-V": 0.2, "PBE0-D3(BJ)": 0.22, "r²SCAN-D4": 0.26, "B2GP-PLYP-D3(BJ)": 0.16, "CCSD(T)": 0.22}, "agreement": "They agree on its sign, and span 0.10 eV (50% of ωB97M-V's).", "of_which_eV": {"zero-point": 0.01, "spin–orbit": -0.05}}, "anion's_vertical_detachment_energy": {"eV": {"ωB97M-V": 2.09, "PBE0-D3(BJ)": 2.13, "r²SCAN-D4": 2.17, "B2GP-PLYP-D3(BJ)": 2.07, "CCSD(T)": 2.09}, "agreement": "They agree on its sign, and span 0.10 eV (5% of ωB97M-V's).", "of_which_eV": {"spin–orbit": 0.01}}, "the_extra_electron's_orbital_in_the_relaxed_anion_in_ωB97M-V": {"percent_on": {"Hf 5d": 56, "Hf 6s": 32, "beyond the free atoms' filled and partly filled shells": 6}, "rms_radius_Å": 1.8, "without_that_electron_it_is_a": "singlet"}, "notes": ["At the neutral's structure, HfCl2(OH)2⁻ isn't bound in these calculations, so no vertical affinity is given.", "With its dipole of 3.8 D in ωB97M-V, the neutral may hold an electron very weakly at its own structure, farther out than these bases reach."]}, "breaking": {"a_threshold_is": "The least energy that an electron has to bring, for two parts at rest in their lowest forms. An ion can appear later than that, since no barrier or rate of breaking is calculated, and attachment happens only at the molecule's resonances, which aren't calculated either. A negative threshold means that the step gives out energy. To break a bond into neutrals or an ion pair, an electron usually has to excite the molecule first, which can take several eV more than the energy given. Only the breaks that are listed were calculated, and another, such as one within a ligand or the loss of H2 or HX, may need less.", "breaks": [{"parts": [{"species": "HfCl(OH)2", "name": "chlorodihydroxohafnium", "spins": {"HfCl(OH)2": "doublet", "HfCl(OH)2⁺": "singlet", "HfCl(OH)2⁻": "singlet"}, "in_ωB97M-V_eV": {"adiabatic ionisation energy": 6.86, "adiabatic electron affinity": 0.74}}, {"species": "Cl", "name": "chlorine atom", "spins": {"Cl": "doublet", "Cl⁺": "triplet", "Cl⁻": "singlet"}, "in_ωB97M-V_eV": {"adiabatic ionisation energy": 12.99, "adiabatic electron affinity": 3.59}}], "thresholds": [{"bond dissociation energy at 0 K": "HfCl2(OH)2 → HfCl(OH)2 + Cl", "eV": {"ωB97M-V": 5.35, "PBE0-D3(BJ)": 5.26, "r²SCAN-D4": 5.32, "B2GP-PLYP-D3(BJ)": 5.34, "CCSD(T)": 5.3}, "agreement": "They agree on its sign, and span 0.09 eV (2% of ωB97M-V's).", "of_which_eV": {"zero-point": -0.03, "spin–orbit": -0.01}}, {"dissociative ionisation": "e⁻ + HfCl2(OH)2 → HfCl(OH)2⁺ + Cl + 2 e⁻", "eV": {"ωB97M-V": 12.21, "PBE0-D3(BJ)": 12.14, "r²SCAN-D4": 12.23, "B2GP-PLYP-D3(BJ)": 12.22, "CCSD(T)": 12.21}, "agreement": "They agree on its sign, and span 0.09 eV (1% of ωB97M-V's).", "of_which_eV": {"zero-point": 0.01, "spin–orbit": -0.04}, "dissociation_energy_of_HfCl2(OH)2⁺_into_these_in_ωB97M-V_eV": 1.52}, {"dissociative ionisation": "e⁻ + HfCl2(OH)2 → HfCl(OH)2 + Cl⁺ + 2 e⁻", "eV": {"ωB97M-V": 18.33, "PBE0-D3(BJ)": 18.23, "r²SCAN-D4": 18.34, "B2GP-PLYP-D3(BJ)": 18.22, "CCSD(T)": 18.2}, "agreement": "They agree on its sign, and span 0.14 eV (1% of ωB97M-V's).", "of_which_eV": {"zero-point": -0.03, "spin–orbit": 0.01}, "dissociation_energy_of_HfCl2(OH)2⁺_into_these_in_ωB97M-V_eV": 7.65}, {"dissociative attachment": "e⁻ + HfCl2(OH)2 → HfCl(OH)2⁻ + Cl", "eV": {"ωB97M-V": 4.61, "PBE0-D3(BJ)": 4.56, "r²SCAN-D4": 4.69, "B2GP-PLYP-D3(BJ)": 4.57, "CCSD(T)": 4.44}, "agreement": "They agree on its sign, and span 0.25 eV (5% of ωB97M-V's).", "of_which_eV": {"zero-point": -0.08, "spin–orbit": 0.0}, "dissociation_energy_of_HfCl2(OH)2⁻_into_these_in_ωB97M-V_eV": 4.8}, {"dissociative attachment": "e⁻ + HfCl2(OH)2 → HfCl(OH)2 + Cl⁻", "eV": {"ωB97M-V": 1.76, "PBE0-D3(BJ)": 1.74, "r²SCAN-D4": 1.74, "B2GP-PLYP-D3(BJ)": 1.83, "CCSD(T)": 1.77}, "agreement": "They agree on its sign, and span 0.09 eV (5% of ωB97M-V's).", "of_which_eV": {"zero-point": -0.03, "spin–orbit": 0.03}, "dissociation_energy_of_HfCl2(OH)2⁻_into_these_in_ωB97M-V_eV": 1.96}, {"ion pair": "e⁻ + HfCl2(OH)2 → HfCl(OH)2⁺ + Cl⁻ + e⁻", "eV": {"ωB97M-V": 8.62, "PBE0-D3(BJ)": 8.62, "r²SCAN-D4": 8.66, "B2GP-PLYP-D3(BJ)": 8.71, "CCSD(T)": 8.69}, "agreement": "They agree on its sign, and span 0.09 eV (1% of ωB97M-V's).", "of_which_eV": {"zero-point": 0.01, "spin–orbit": 0.0}}]}, {"parts": [{"species": "HfCl2(OH)", "name": "dichloro(hydroxo)hafnium", "spins": {"HfCl2(OH)": "doublet", "HfCl2(OH)⁺": "singlet", "HfCl2(OH)⁻": "singlet"}, "in_ωB97M-V_eV": {"adiabatic ionisation energy": 7.33, "adiabatic electron affinity": 1.05}}, {"species": "OH", "name": "hydroxyl radical", "spins": {"OH": "doublet", "OH⁺": "triplet", "OH⁻": "singlet"}, "in_ωB97M-V_eV": {"adiabatic ionisation energy": 12.98, "adiabatic electron affinity": 1.7}}], "thresholds": [{"bond dissociation energy at 0 K": "HfCl2(OH)2 → HfCl2(OH) + OH", "eV": {"ωB97M-V": 5.75, "PBE0-D3(BJ)": 5.58, "r²SCAN-D4": 5.62, "B2GP-PLYP-D3(BJ)": 5.76, "CCSD(T)": 5.76}, "agreement": "They agree on its sign, and span 0.18 eV (3% of ωB97M-V's).", "of_which_eV": {"zero-point": -0.11, "spin–orbit": 0.05}}, {"dissociative ionisation": "e⁻ + HfCl2(OH)2 → HfCl2(OH)⁺ + OH + 2 e⁻", "eV": {"ωB97M-V": 13.08, "PBE0-D3(BJ)": 12.91, "r²SCAN-D4": 12.98, "B2GP-PLYP-D3(BJ)": 13.1, "CCSD(T)": 13.13}, "agreement": "They agree on its sign, and span 0.22 eV (2% of ωB97M-V's).", "of_which_eV": {"zero-point": -0.08, "spin–orbit": 0.03}, "dissociation_energy_of_HfCl2(OH)2⁺_into_these_in_ωB97M-V_eV": 2.4}, {"dissociative ionisation": "e⁻ + HfCl2(OH)2 → HfCl2(OH) + OH⁺ + 2 e⁻", "eV": {"ωB97M-V": 18.72, "PBE0-D3(BJ)": 18.54, "r²SCAN-D4": 18.61, "B2GP-PLYP-D3(BJ)": 18.69, "CCSD(T)": 18.68}, "agreement": "They agree on its sign, and span 0.18 eV (1% of ωB97M-V's).", "of_which_eV": {"zero-point": -0.15, "spin–orbit": 0.05}, "dissociation_energy_of_HfCl2(OH)2⁺_into_these_in_ωB97M-V_eV": 8.04}, {"dissociative attachment": "e⁻ + HfCl2(OH)2 → HfCl2(OH)⁻ + OH", "eV": {"ωB97M-V": 4.7, "PBE0-D3(BJ)": 4.62, "r²SCAN-D4": 4.74, "B2GP-PLYP-D3(BJ)": 4.7, "CCSD(T)": 4.59}, "agreement": "They agree on its sign, and span 0.15 eV (3% of ωB97M-V's).", "of_which_eV": {"zero-point": -0.14, "spin–orbit": 0.06}, "dissociation_energy_of_HfCl2(OH)2⁻_into_these_in_ωB97M-V_eV": 4.9}, {"dissociative attachment": "e⁻ + HfCl2(OH)2 → HfCl2(OH) + OH⁻", "eV": {"ωB97M-V": 4.04, "PBE0-D3(BJ)": 4.0, "r²SCAN-D4": 4.01, "B2GP-PLYP-D3(BJ)": 4.03, "CCSD(T)": 3.98}, "agreement": "They agree on its sign, and span 0.06 eV (1% of ωB97M-V's).", "of_which_eV": {"zero-point": -0.11, "spin–orbit": 0.05}, "dissociation_energy_of_HfCl2(OH)2⁻_into_these_in_ωB97M-V_eV": 4.24}, {"ion pair": "e⁻ + HfCl2(OH)2 → HfCl2(OH)⁺ + OH⁻ + e⁻", "eV": {"ωB97M-V": 11.38, "PBE0-D3(BJ)": 11.33, "r²SCAN-D4": 11.37, "B2GP-PLYP-D3(BJ)": 11.36, "CCSD(T)": 11.35}, "agreement": "They agree on its sign, and span 0.05 eV (0% of ωB97M-V's).", "of_which_eV": {"zero-point": -0.08, "spin–orbit": 0.03}}]}], "notes": ["In ωB97M-V the lowest dissociative ionisation here is e⁻ + HfCl2(OH)2 → HfCl(OH)2⁺ + Cl + 2 e⁻, at 12.21 eV. It's the lowest in the other methods too.", "In ωB97M-V the lowest dissociative attachment here is e⁻ + HfCl2(OH)2 → HfCl(OH)2 + Cl⁻, at 1.76 eV. It's the lowest in the other methods too."]}, "structures": [{"species": "HfCl2(OH)2", "spin": "singlet", "in_ωB97X-D3(BJ)": {"parts": [{"part": "Hf", "count": 1, "Hirshfeld_charge_e": 0.78}, {"part": "Cl", "count": 2, "distances_Å": {"Hf–Cl": 2.355}, "Hirshfeld_charge_e": -0.22}, {"part": "OH", "count": 2, "distances_Å": {"Hf–O": 1.902}, "Hirshfeld_charge_e": -0.17}], "angles_degrees": {"Cl–Hf–Cl": [110], "Cl–Hf–O": [109], "O–Hf–O": [111]}, "zero_point_energy_eV": 0.738, "harmonic_wavenumbers_cm⁻¹": "97 124 142 149 168 177 240 271 289 379 385 708 733 4022 4025", "atoms_Å": "Hf 0.000 0.000 0.000; Cl -2.167 -0.734 0.558; Cl 1.247 0.391 1.959; O -0.131 1.620 -0.987; H -0.131 2.357 -1.590; O 0.867 -1.346 -1.026; H 1.308 -1.925 -1.639"}}, {"species": "HfCl2(OH)2⁺", "spin": "doublet", "⟨S²⟩_in_ωB97M-V": 0.76, "starts_relaxed": {"by the learned potential": 28, "by DFT": 9}, "in_ωB97X-D3(BJ)": {"parts": [{"part": "Hf", "count": 1, "Hirshfeld_charge_e": 1.01, "Hirshfeld_spin": 0.0}, {"part": "Cl", "count": 2, "distances_Å": {"Hf–Cl": 2.43}, "Hirshfeld_charge_e": 0.09, "Hirshfeld_spin": 0.5}, {"part": "OH", "count": 2, "distances_Å": {"Hf–O": 1.871}, "Hirshfeld_charge_e": -0.1, "Hirshfeld_spin": 0.0}], "angles_degrees": {"Cl–Hf–Cl": [67], "Cl–Hf–O": [116], "O–Hf–O": [117]}, "zero_point_energy_eV": 0.773, "harmonic_wavenumbers_cm⁻¹": "79 95 104 164 194 281 346 370 430 489 498 770 792 3923 3930", "atoms_Å": "Hf 0.000 0.000 0.000; Cl -2.054 -0.813 1.014; Cl 0.101 -0.096 2.427; O -0.074 1.714 -0.747; H -0.031 2.543 -1.227; O 1.014 -1.281 -0.911; H 1.562 -1.837 -1.469"}}, {"species": "HfCl2(OH)2⁻", "spin": "doublet", "⟨S²⟩_in_ωB97M-V": 0.75, "starts_relaxed": {"by the learned potential": 28, "by DFT": 9}, "in_ωB97X-D3(BJ)": {"parts": [{"part": "Hf", "count": 1, "Hirshfeld_charge_e": 0.4, "Hirshfeld_spin": 0.89}, {"part": "Cl", "count": 2, "distances_Å": {"Hf–Cl": 2.494}, "Hirshfeld_charge_e": -0.4, "Hirshfeld_spin": 0.03}, {"part": "OH", "count": 2, "distances_Å": {"Hf–O": 1.994}, "Hirshfeld_charge_e": -0.3, "Hirshfeld_spin": 0.02}], "angles_degrees": {"Cl–Hf–Cl": [91], "Cl–Hf–O": [91, 156, 157], "O–Hf–O": [97]}, "zero_point_energy_eV": 0.73, "harmonic_wavenumbers_cm⁻¹": "48 58 109 120 187 272 293 322 342 449 491 589 596 3945 3950", "atoms_Å": "Hf 0.000 0.000 0.000; Cl -1.817 1.098 1.309; Cl 0.517 -1.508 1.917; O 0.182 1.616 -1.154; H -0.235 2.448 -0.929; O 0.816 -1.295 -1.276; H 1.038 -2.193 -1.031"}}], "run_times": ["ωB97X-D3(BJ) relaxations of a neutral species, with its vibrations, and its single points in four functionals and with spin–orbit coupling, and its ions at that structure, its Hartree–Fock orbitals and its dipole in small fields, in PySCF (7 atoms): 531 s on 8 vCPUs (AMD EPYC).", "CCSD(T) in a quadruple-zeta basis, in PySCF, 17 runs (5 to 7 atoms): 60 to 2,208 s each on 16 vCPUs (AMD EPYC, Intel Xeon).", "search over the ions' shapes, conformers and spins, with the learned potential OrbMol-v2, 3 runs (5 to 7 atoms): 33 to 42 s each on 4 vCPUs (AMD EPYC, Intel Xeon).", "ωB97X-D3(BJ) relaxations of a cation, with its vibrations, and its single points in four functionals and with spin–orbit coupling, in PySCF (7 atoms): 566 s on 8 vCPUs (AMD EPYC).", "ωB97X-D3(BJ) relaxations of an anion, with its vibrations, and its single points in four functionals and with spin–orbit coupling, in PySCF (7 atoms): 797 s on 8 vCPUs (AMD EPYC).", "ωB97X-D3(BJ) relaxations of a neutral species, with its vibrations, and its single points in four functionals and with spin–orbit coupling, and its ions at that structure, its Hartree–Fock orbitals and its dipole in small fields, in PySCF, 4 runs (1 to 6 atoms): 20 to 646 s each on 4 vCPUs (AMD EPYC).", "ωB97X-D3(BJ) relaxations of a cation, with its vibrations, and its single points in four functionals and with spin–orbit coupling, in PySCF, 4 runs (1 to 6 atoms): 14 to 466 s each on 4 vCPUs (AMD EPYC).", "ωB97X-D3(BJ) relaxations of an anion, with its vibrations, and its single points in four functionals and with spin–orbit coupling, in PySCF, 4 runs (1 to 6 atoms): 13 to 763 s each on 4 vCPUs (AMD EPYC).", "CCSD(T) in a quadruple-zeta basis, in PySCF, 6 runs (1 to 2 atoms): 6 to 10 s each on 4 vCPUs (AMD EPYC)."]}